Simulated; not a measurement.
{"fragment": "Ru(Me-amd)(CO)2", "formula": "RuC6H9N2O2", "abbreviations": {"Me-amd": "N,N'-dimethylacetamidinate, C4H9N2"}, "face": "RuAl(110)", "about": "Part of a network of reactions for the thermal atomic layer deposition of RuAl on itself. The slab was cut from the crystal at rev-vdW-DF2's lattice (a = 2.993 Å), and is 6.3 Å thick, with its lowest 50% of atoms held and Al and Ru outermost. In rev-vdW-DF2 its surface energy is 42% above that of the lowest face that was tried, (100), at chemical potentials midway between those of the film's equilibria with its two neighbouring solids. In rev-vdW-DF2's tests of this slab with Cl, CO and an adatom, a finer k-mesh than the energies' moved an energy of adsorption by up to 0.007 eV (0.4%), a wider cell (where the site was the same) by 0.01 eV (0.6%), and more held layers by 0.05 eV (2.7%), where the percentages are of those energies' mean size. The clean slab has no moment in rev-vdW-DF2, but r²SCAN+rVV10 has a magnetic state that is 1 meV an atom lower, which isn't used.", "method": "Plane-wave PAW DFT. rev-vdW-DF2 made the structures and vibrations, from starts that learned potentials proposed, and r²SCAN+rVV10, optB88-vdW and RPBE are single points on those structures. optB88-vdW is close kin to rev-vdW-DF2, so their agreement shows little, and RPBE has no dispersion, so it binds large fragments too weakly. A star marks what is adsorbed. Each fragment is alone in its cell on a clean face, where a film that grows is crowded and rough. Energies are electronic, with no zero-point energy unless they say so. The slab is Al56Ru56, with its lowest 56 atoms held, in a cell of 1.77 nm² by 22.5 Å, with a dipole correction. Its k-mesh is 2×2 shifted for structures and 3×3 shifted for energies, which are extrapolated from a Gaussian smearing of 0.2 eV. Each energy had a search for lower electronic states. rev-vdW-DF2's also tested for a magnet, and the other methods have spin only where it found one. Free molecules and solids were relaxed in rev-vdW-DF2 too, in cells and meshes of their own, and each method has one cutoff for them and the slab. Atoms count as bonded within 1.22 times the sum of their covalent radii plus 0.1 Å, and hollows of different stacking aren't told apart. Wavenumbers are with the slab held still, so by the reduced mass the stretch of a bond to one of its atoms is too low, by up to about half where that atom is much the lighter.", "search": "The learned potential PET-MAD relaxed 112 starts, which were made by docking it at random sites. It then tried 96 changes to the lowest. Another learned potential relaxed 144 more starts. DFT relaxed 4 of the proposed structures.", "known_errors": ["Against 9 binding energies of H, O and small molecules on Ru, Rh and Ir, derived from measurements, the mean absolute error was 0.33 eV (29% of the mean size) in rev-vdW-DF2, 0.49 (43%) in r²SCAN+rVV10, 0.33 (29%) in optB88-vdW and 0.29 (25%) in RPBE. In rev-vdW-DF2, all of them were too strong. RPBE's error is mostly that of NH₃ and two alkanes, which it binds too weakly or not at all. In rev-vdW-DF2, 7 differences between them of over 0.2 eV (0.61 on average) were 25% off, and 100% had the right sign. So rev-vdW-DF2 missed our pass mark (0.2 eV and 25%, with differences under 50% off and 85% right in sign). Trends between faces are barely tested. No measured case had a halogen, a precursor or a large ligand, or was on Mo or a compound.", "In all 26 whole reactions that were checked against tabulated enthalpies (of metal halides, carbonyls and RuO₄), all four methods put the way from the gaseous precursor to the film too far uphill, by a mean 1.6 to 1.9 eV a molecule (47% to 57% of the mean size). Their spread doesn't show this error, and how it's shared among the steps is unknown.", "A random 75 early fragments were searched again, about three times as hard and from another seed. In rev-vdW-DF2 that found a state over 0.1 eV lower (3% of a mean formation energy) in 6 of them, by at most 0.8 eV. The larger ones among them had had about 50 to 65 starts on PET-MAD, where later ones have 112."], "first_starts_that_became_something_else_on_PET-MAD": {"Ru(Me-amd)(CO)* + CO*": 2}, "formation_energy_eV": {"reaction": "Ru(solid) + 6 CH4(g) + 2 NH3(g) + 2 H2O(g) → Ru(Me-amd)(CO)2* + 12.5 H2(g)", "rev-vdW-DF2": 5.39, "r²SCAN+rVV10": 6.18, "optB88-vdW": 5.15, "RPBE": 8.41, "range": "3.26 eV, 52% of their mean size (1.03 eV without RPBE)", "signs": "agree"}, "in_rev-vdW-DF2": {"bonded": "Ru to 1 Al and 3 Ru; N to 1 Ru (×2); C to 1 Ru (×3)", "bonds_to_the_slab_Å": {"Ru1–Al(s)": [2.26], "Ru1–Ru(s)": [2.9, 2.9, 3.06], "N6–Ru(s)": [2.08], "C7–Ru(s)": [2.22], "N12–Ru(s)": [2.08], "C17–Ru(s)": [2.04], "C19–Ru(s)": [1.9]}, "own_bonds_Å": {"Ru1–N6": 2.17, "C2–N6": 1.47, "N6–C7": 1.46, "C7–C8": 1.51, "Ru1–N12": 2.08, "C7–N12": 1.4, "N12–C13": 1.46, "Ru1–C17": 2.04, "C17–O18": 1.19, "Ru1–C19": 2.32, "C19–O20": 1.18}, "bader_charge_e": -1.28, "bader_charges_e": {"Ru1": 0.16, "C2": 0.32, "N6": -0.97, "C7": 0.55, "C8": 0.01, "N12": -1.02, "C13": 0.33, "C17": 0.67, "O18": -1.1, "C19": 0.68, "O20": -1.11}, "work_function_eV": {"clean": 4.91, "with_it": 4.63}, "d_band_centre_of_the_bonded_atoms_when_clean_eV": -0.83, "largest_move_of_a_slab_atom_Å": 0.44, "wavenumbers_cm-1": "44 68 73 77 98 126 146 166 172 193 203 220 237 244 251 264 276 307 325 335 353 390 405 421 428 453 504 539 608 740 872 1000 1011 1073 1079 1090 1093 1126 1181 1294 1352 1388 1393 1411 1415 1424 1427 1434 1439 1742 1790 2903 2917 2920 2967 2980 2990 3021 3031 3035", "poses_and_their_eV_above_it_on_the_structures_mesh": [["Ru to 1 Al and 3 Ru; N to 1 Ru (×2); C to 1 Ru (×3)", 0.0], ["Ru to 2 Al and 2 Ru; N to 1 Ru; C to 1 Ru (×2); N to 1 Al and 1 Ru", 0.09], ["Ru to 2 Al and 2 Ru; N to 1 Al and 1 Ru; C to 1 Ru (×2); N to 1 Ru; C to 1 Al and 1 Ru", 0.46]], "structure_Å": "Ru1 0.00 0.00 1.81; C2 2.74 -0.52 3.27; H3 2.16 -0.55 4.20; H4 3.64 -1.15 3.38; H5 3.07 0.51 3.09; N6 1.93 -0.96 2.12; C7 1.27 -2.25 2.24; C8 1.93 -3.33 3.07; H9 2.98 -3.48 2.77; H10 1.92 -3.06 4.14; H11 1.41 -4.29 2.95; N12 -0.10 -2.02 2.30; C13 -0.99 -2.71 3.24; H14 -2.03 -2.47 3.00; H15 -0.78 -2.37 4.27; H16 -0.86 -3.80 3.18; C17 -1.98 0.39 2.10; O18 -2.63 0.37 3.09; C19 0.44 2.27 2.05; O20 0.59 2.35 3.22; Al(s) 0.21 0.08 -0.44; Ru(s) -2.19 0.88 0.13; Ru(s) 0.23 2.58 0.18; Ru(s) 0.22 -2.46 0.30; Ru(s) 2.57 -0.79 0.15"}, "run_times": ["a search for a fragment's poses with the learned potential PET-MAD (132 atoms): 1,299 s on 16 vCPUs (Intel Xeon).", "relaxations with a learned potential, and not DFT (132 atoms): 37 s on one shared H100.", "rev-vdW-DF2 relaxation of a slab, 5 runs (112 to 132 atoms): 59 to 741 s each on 16 vCPUs (AMD EPYC, Intel Xeon).", "rev-vdW-DF2 single point on a slab, with a search for lower electronic states, 4 runs (112 to 132 atoms): 27 to 1,250 s each on 16 vCPUs (AMD EPYC, Intel Xeon).", "r²SCAN+rVV10 single point on a slab, with a search for lower electronic states, 2 runs (112 to 132 atoms): 275 to 475 s each on 16 vCPUs (AMD EPYC, Intel Xeon).", "optB88-vdW single point on a slab, with a search for lower electronic states, 2 runs (112 to 132 atoms): 58 to 180 s each on 16 vCPUs (AMD EPYC, Intel Xeon).", "RPBE single point on a slab, with a search for lower electronic states, 2 runs (112 to 132 atoms): 52 to 169 s each on 16 vCPUs (AMD EPYC, Intel Xeon).", "rev-vdW-DF2 force constants of an adsorbate by finite differences in the DFT code, 4 runs (132 atoms): 650 to 978 s each on 16 vCPUs (AMD EPYC)."]}